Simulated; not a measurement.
{"formula": "Al3BC3", "space_group": "P6_3cm", "property": "point defect", "of": {"defect": "C vacancy", "site": ["C", "6c", 0.3331, 0, 0.0169]}, "method": {"name": "HSE06 supercell at one k-point, with the atoms held where r²SCAN left them after a search in PBEsol, and corrected for its size", "program": "VASP 6.6.1, with our DFT code for the band gap and the permittivities, and pydefect 0.10.1 for the correction", "known_error": "Seven anion vacancies' levels were 0.5 eV from measured ones on average."}, "notes": ["The remaining notes are on the crystal's structure and ground state.", "The gap in r²SCAN is typically 20 to 30% too narrow, by our tests."], "caution": "Some of these results are doubtful; see the notes after them.", "values": {"host_band_gap_eV": 2.58, "stable_charges": [2, 1, 0, -1], "further_charges_may_be_stable": true, "transition_levels": [{"charges": "+2/+1", "above_valence_band_eV": 1.31, "below_conduction_band_eV": 1.26}, {"charges": "+1/0", "above_valence_band_eV": 1.73, "below_conduction_band_eV": 0.85}, {"charges": "0/-1", "above_valence_band_eV": 2.49, "below_conduction_band_eV": 0.08}]}, "structure": {"cell": {"a": 5.901, "c": 15.854}, "sites": [["Al", "2a", 0, 0, 0], ["Al", "4b", "1/3", "2/3", 0.0288], ["Al", "6c", 0.3201, 0, 0.1442], ["Al", "6c", 0.3474, 0, 0.8894], ["B", "2a", 0, 0, 0.2767], ["B", "4b", "1/3", "2/3", 0.2608], ["C", "2a", 0, 0, 0.186], ["C", "2a", 0, 0, 0.3665], ["C", "4b", "1/3", "2/3", 0.1702], ["C", "4b", "1/3", "2/3", 0.3512], ["C", "6c", 0.3331, 0, 0.0169]], "relaxed_in": "r²SCAN", "starting_structure": "a calculated one from the Alexandria database"}, "ground_state": {"method": "r²SCAN", "program": "our DFT code", "energy_above_hull_meV_per_atom": 0, "magnetic_order": "none"}, "notes_on_the_results": {"notes": ["Charges from +4 to −2 were calculated, in a supercell of 126 atoms whose images lie 10.2 Å apart. There, at one mean-value k-point, away from Γ, VASP relaxed 16 defect structures with PBEsol, and then, with r²SCAN, the best at each charge that the defect held. A relaxation stops, often at its first step in the second functional, once it is predicted to gain under 4 meV more in the first or 8 meV in the second, and that gain is counted. One that runs out of steps may have up to 50 meV left. The size correction (after Kumagai and Oba) uses a static permittivity of 8.8 to 16.7 by axis. Of three sites it is on the one that is lowest at a charge of +4, by 0.24 and 0.65 eV in PBEsol. Its other charges were started only there, and on another site its levels may differ. Of the five sites that C has, only three were calculated.", "VASP then ran HSE06 on five of the defect's structures and on the perfect cell, with the atoms held. Those are the states that were stable in r²SCAN or might become so, and the hybrid hasn't tested any other charge. The valence-band top is the perfect cell's highest level, moved by r²SCAN's step from its k-point to the true top, and the gap of 2.6 eV is HSE06's by our DFT code.", "As the Fermi level rises through the gap, the defect's charge seems to go from +2 to +1, then 0, then −1. (+2/+1) lies 1.31 eV above the valence-band top and 1.26 eV below the conduction-band bottom. (+1/0) lies 1.73 eV above the valence-band top and 0.85 eV below the conduction-band bottom. (0/−1) lies 2.49 eV above the valence-band top and 0.08 eV below the conduction-band bottom.", "Counting from the valence-band top, the study from r²SCAN's energies, in the same gap, has (+2/+1) at 1.30 eV; (+1/0) at 1.80 eV; (0/−1) at 2.47 eV.", "At a charge of +2, its 5 nearest Al (at first 1.98 to 2.02 Å away) move about 0.15 Å outwards. At a charge of +1, with one unpaired electron and 38% of the atoms' spin on two Al, its 5 nearest Al (at first 1.98 to 2.02 Å away) move about 0.1 Å outwards. At a charge of 0, its 5 nearest Al (at first 1.98 to 2.02 Å away) move by up to 0.3 Å outwards and 0.1 Å inwards. At a charge of −1, with one unpaired electron and 43% of the atoms' spin on two Al, its 5 nearest Al (at first 1.98 to 2.02 Å away) move by up to 0.1 Å outwards and 0.2 Å inwards.", "The study in r²SCAN has these doubts, which the hybrid hasn't tested. A separate search, for the crystal's doping limits, found this defect lower, with a formation energy at the valence-band top of 5.04 eV at a charge of −1 and 7.19 eV at −2, though perhaps on another site. So a stable charge or a level may be missing or wrong here.", "The level (0/−1) lies so near the conduction-band bottom that the charge −1 may not be stable. HSE06 often makes so wide a gap too narrow, by a few tenths of an eV or, in the widest, by over 2 eV, so levels may lie further from one edge or both than is given, and one just inside the true gap may be missed."]}, "run_times": {"this_property": ["Our DFT code, r²SCAN single point (42 atoms, 32 k-points): 20 s on 4 vCPUs (Intel Xeon).", "Our DFT code, HSE06 single point with band energies (42 atoms, 32 k-points, bands at 1 k-point): 2.8 min on 16 vCPUs (Intel Xeon).", "Our DFT code, r²SCAN single point with band energies (42 atoms, 50 k-points, bands at 4 k-points): 18 s on 16 vCPUs (Intel Xeon).", "Our DFT code, r²SCAN DFPT Γ-point phonons, permittivity and Born charges with their ground state (42 atoms, 50 k-points, further k-points of its own for the field's response): 4.0 min on 16 vCPUs (Intel Xeon).", "pydefect, finite-size charge corrections, 22 runs: 2 to 4 s each on 4 vCPUs, summing to 62 s.", "Its runs, timed or not, include those on the perfect crystal, and the semilocal search for the defect's structures."]}}